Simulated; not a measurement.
{"formula": "WMoMn4", "space_group": "F-43m", "property": "magnetic ground state among collinear orders", "method": {"name": "r²SCAN", "program": "dft", "known_error": "On metals of V to Ni other than oxides and halides in our tests, it told rightly whether a magnet has a net moment or is an antiferromagnet in 82 of 96, made strong magnets' net moments 14% too large on average, and gave moments to 13 of 22 that have no magnetic order. Its competing phases and elements may have used any of our builds. Put on one zero, their energies agreed within 0.13 meV per atom in nine of ten, but about one magnetic run in fifty ended in another state."}, "notes": ["The moments are spins alone, and a site's is that within a sphere whose radius is about 0.4 of its atom's shortest bond.", "The values with spin–orbit coupling rest on a further run, with no atom moved and the spins started along c. All the others leave it out.", "Plain r²SCAN's moments in the antiferromagnetic metals that we tested were about right where the measured ones are large, but 1 to 2 μB too high where those are about 2 μB or less. Plain r²SCAN also gives moments, small or large, to many metals that have no magnetic order."], "caution": "Some of these results are doubtful; see the notes after them.", "values": {"magnetic_order": "antiferromagnetic", "kind_of_order_is_decided_in_this_method": true, "net_moment_μB_per_formula_unit": 0.0, "site_moments_μB": {"Mn": [2.82, -2.82]}, "with_spin_orbit": {"sizes_of_spin_moments_μB": {"Mn": 2.82}}, "without_it_on_the_same_k_points": {"sizes_of_spin_moments_μB": {"Mn": 2.83}}, "list_of_orders": [{"order": "spins opposed in 2/3 of the Mn–Mn pairs at 2.43 Å and 2/3 at 4.21 Å", "energy_meV_per_magnetic_atom": -155}, {"order": "the ground state's order (spins opposed in 2/3 of the Mn–Mn pairs at 2.43 Å and 1/3 at 4.21 Å)", "energy_meV_per_magnetic_atom": -153}, {"order": "spins opposed in 1/4 of the Mn–Mn pairs at 2.43 Å and half at 4.21 Å", "energy_meV_per_magnetic_atom": -100}, {"order": "spins opposed in 1/3 of the Mn–Mn pairs at 2.43 Å and 2/3 at 4.21 Å", "energy_meV_per_magnetic_atom": -85}, {"order": "parallel spins (2.1 μB on Mn)", "energy_meV_per_magnetic_atom": 0}]}, "structure": {"cell": {"a": 6.876}, "sites": [["W", "4a", 0, 0, 0], ["Mo", "4c", 0.25, 0.25, 0.25], ["Mn", "16e", 0.6251, 0.6251, 0.6251]], "relaxed_in": "r²SCAN", "starting_structure": "a calculated one from the Alexandria database"}, "ground_state": {"method": "r²SCAN", "program": "dft", "energy_above_hull_meV_per_atom": 144}, "notes_on_the_results": {"notes": ["By their coarse meshes of k-points, the list's energies can be several meV off.", "Spins are opposed in 2/3 of the Mn–Mn pairs at 2.43 Å.", "This is the lowest state found from 21 collinear starts. The list's distances and energies, per Mn, are from rougher runs with fewer k-points, on one structure close to the final one. With the two compared states relaxed and with the full k-points, this state lies 139 meV per Mn below parallel spins. The order that is lowest in the list ends 2.6 meV per Mn above this one. The list leaves out further states, from −72 up.", "In its magnetic order, a distortion strains the crystal by up to 0.5% and shifts atoms by up to 0.06 Å, which is averaged out in the structure that is given."]}}